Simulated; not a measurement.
{"formula": "Am3NbO7", "space_group": "P-1", "property": "magnetic ground state among collinear orders", "method": {"name": "r²SCAN", "program": "dft", "known_error": "On compounds of Ce, Yb and the actinides in our tests, it told rightly whether a magnet has a net moment or is an antiferromagnet in 29 of 41, and gave moments to 30 of 43 that have no magnetic order."}, "notes": ["The moments are spins alone, and a site's is that within a sphere whose radius is about 0.4 of its atom's shortest bond.", "A label such as Am1 counts that element's sites, in the structure's order.", "The values with spin–orbit coupling rest on a further run, with no atom moved and the spins started along c. All the others leave it out.", "Nearly all the compounds of Am from which the hull is built are copies of like elements' compounds, so a missing competing phase is likelier than usual.", "A partly filled 5f shell has several states in r²SCAN, and a calculation can end in one that is up to 0.1 eV per atom above the lowest, with another gap and another ranking of the magnetic orders. In our tests against measurement, r²SCAN bound trivalent americium too weakly, by about 0.8 eV for each Am atom, and tetravalent by 0.4. So it can make americium divalent where it really isn't.", "The moments on americium are the spins alone, without the orbital moment. In trivalent americium, the usual kind, the orbital moment cancels the spin, so americium may really have no moment.", "r²SCAN puts the filled 5f levels of americium too high and the empty ones too low, so the real gap may be much wider than r²SCAN's, as it was by 1.5 to 2 eV in our tests of three dioxides."], "caution": "Some of these results are doubtful; see the notes after them.", "structure": {"cell": {"a": 6.533, "b": 6.515, "c": 7.75, "alpha": 72.76, "beta": 89.94, "gamma": 82.83}, "sites": [["Am", "2i", 0.2506, 0.4737, 0.3838], ["Am", "2i", 0.2569, 0.4721, 0.8804], ["Am", "2i", 0.4583, 0.9936, 0.2514], ["Nb", "1a", 0, 0, 0], ["Nb", "1b", 0, 0, 0.5], ["O", "2i", 0.0774, 0.6718, 0.5983], ["O", "2i", 0.0796, 0.6761, 0.0635], ["O", "2i", 0.0711, 0.9691, 0.2585], ["O", "2i", 0.2835, 0.0718, 0.5128], ["O", "2i", 0.2847, 0.0705, 0.952], ["O", "2i", 0.4407, 0.3516, 0.1628], ["O", "2i", 0.4544, 0.3666, 0.6586]], "relaxed_in": "r²SCAN", "starting_structure": "a guess, made by putting other elements into another crystal's structure, with its cell estimated from like compounds, by learned potentials and a fit to DFT's volumes"}, "values": {"magnetic_order": "ferromagnetic", "kind_of_order_is_decided_in_this_method": false, "net_moment_μB_per_formula_unit": 18.0, "magnetisation_T": 1.34, "site_moments_μB": {"Am1": 5.39, "Am2": 5.44, "Am3": 5.25, "Nb1": 0.05, "Nb2": 0.06, "O1": -0.04, "O2": -0.03, "O6": -0.08, "O7": -0.09}, "with_spin_orbit": {"sizes_of_spin_moments_μB": {"Am": {"from": 5.06, "to": 5.25}}, "net_spin_moment_μB_per_formula_unit": 17.52}, "without_it_on_the_same_k_points": {"sizes_of_spin_moments_μB": {"Am": {"from": 5.25, "to": 5.44}}, "net_spin_moment_μB_per_formula_unit": 18.0}, "list_of_orders": [{"order": "parallel spins", "energy_meV_per_magnetic_atom": 0}, {"order": "spins opposed in none of the Am2–Am3 pairs at 3.66 Å, all of the Am1–Am1 pairs at 3.76 Å and none of the Am1–Am3 pairs at 3.79 Å", "energy_meV_per_magnetic_atom": 0.7}, {"order": "spins opposed in none of the Am2–Am3 pairs at 3.66 Å, none of the Am1–Am1 pairs at 3.76 Å and all of the Am1–Am3 pairs at 3.79 Å", "energy_meV_per_magnetic_atom": 1.2}, {"order": "spins opposed in all of the Am2–Am3 pairs at 3.66 Å, none of the Am1–Am1 pairs at 3.76 Å and none of the Am1–Am3 pairs at 3.79 Å", "energy_meV_per_magnetic_atom": 1.8}]}, "ground_state": {"method": "r²SCAN", "program": "dft", "energy_above_hull_meV_per_atom": 0}, "notes_on_the_results": {"notes": ["By their coarse meshes of k-points, the list's energies can be several meV off.", "The magnetic order is undecided, since the lowest states are too close to rank with confidence. One of them has opposed spins and no net moment, and the values are for another.", "This is the lowest state found from 44 collinear starts. The list's distances and energies, per Am, are from rougher runs with fewer k-points, on the structure relaxed from parallel spins. With the full k-points, and relaxed only where that promised a gain, the best other state lies 0.7 meV per Am higher. The gap depends on the order: in r²SCAN and on the same k-points, another state, with opposed spins and no net moment, has a gap that is 0.06 eV wider. In the rougher runs, an opposed order at +3.5 meV per Am has a gap in r²SCAN that is 0.21 eV wider than parallel spins'. The list leaves out further states, from +1.4 up."]}}